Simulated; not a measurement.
{"material": "Au(001) on BaO-ended BaTiO₃(001) (cubic perovskite structure)", "family": "metal films on oxides and halides", "design": {"metal": "Au(001)", "substrate": "BaTiO3(001):BaO"}, "interface": "Au(001) on BaO-ended BaTiO₃(001) (cubic perovskite structure)", "metal_structure": "fcc", "model": "A clean film on a clean face, at 0 K. It is strained to a common cell with at least six of its atoms to a layer, and never to a smaller one or a multiple of that, even where the two lattices match, so it usually meets the face at many different sites. The work of adhesion is the work to part them, or twice the metal's surface energy if that is less. The contact angle follows from it by the Young–Dupré equation.", "method": "r²SCAN+rVV10 with PAW, in the DFT code. The learned potential PET-MAD searched for the face's reconstruction and the film's placing, and DFT relaxed the lowest that it found, with the ceramic's lower half held and the film's outer layers rigid. There is no dipole correction. Each material's crystal, the ceramic's surface energy and the metal's were calculated once beforehand, and aren't among this design's timed runs. The crystals are from the DFT code, and a surface energy whose method isn't given above is from the DFT code.", "check_against_measurements": {"summary": "The work of adhesion was compared with published wetting, mostly read at second hand (Harding 1970, Ogino 1973, Li 1992, Gladkikh 2015, and others). Nearly all is of liquid drops, whose works were divided by 0.78, the median ratio of the liquids' measured tensions to the calculated surface energies. On 46 pairs, changes were 0.73 J/m² off, against 0.84 for predicting none, but changes of substrate alone were no better than predicting none, and Fe, Co and Ni on silica came out about 1 J/m² too low. So the least change is supported only for a change of metal. A single contact angle, fitted to all pairs, does better, at 0.60. Pairs that reacted in the laboratory were left out, though some are allowed here, such as Ti on MgO. The angle was not scored, and the height and the barrier are unchecked. Three pairs that were found later, on Y₂O₃ and BaTiO₃, were missed by 0.4 to 0.6 J/m², and leave those figures nearly as they are. Only 16 of the listed crystals were compared, so the rest are unchecked, as are films of Sb, Bi and compounds.", "properties": {"work of adhesion": {"bar": "missed, with an error in a change of 0.73 J/m² where at most 0.45 was allowed, and 73% of signs right where 80% were needed", "least_change_taken_as_resolved": "0.8 J/m²"}}, "failed": {"a work of adhesion's change between two substrates": "an error in a change of 0.68 J/m², against a bar of 0.45 and 0.60 for predicting no change"}}, "warnings": ["There is no Hubbard U, and no spin unless the metal is a magnet, so electrons that pass to the oxide's cations are poorly described."], "work_of_adhesion_J_per_m2": 0.7, "work_to_part_J_per_m2": 0.7, "work_to_part_before_sides_relax_J_per_m2": 0.76, "work_to_part_by_PET_MAD_J_per_m2": 0.53, "given_back_as_sides_relax_J_per_m2": {"film": 0.02, "ceramic": 0.04}, "contact_angle_degrees": 120, "metal_surface_energy_J_per_m2": 1.39, "ceramic_surface_energy_mean_of_both_faces_J_per_m2": 1.28, "first_layer_above_highest_ceramic_atom_angstrom": 3.08, "first_layer_to_nearest_ceramic_atom": {"Au–Ba": {"least_angstrom": 3.25, "mean_angstrom": 3.51, "film_atoms": 9, "film_atoms_near_the_least": 6, "near_means_within_angstrom": 0.35}, "Au–O": {"least_angstrom": 2.96, "mean_angstrom": 3.48, "film_atoms": 9, "film_atoms_near_the_least": 2, "near_means_within_angstrom": 0.35}, "Au–Ti": {"least_angstrom": 4.85, "mean_angstrom": 5.22, "film_atoms": 9, "film_atoms_near_the_least": 3, "near_means_within_angstrom": 0.35}}, "in_the_top_angstrom_of_a_cell_of_the_bare_face": "1 O and 1 Ba", "area_angstrom2": 79.3, "film_principal_strains": [0.0238, 0.0238], "angle_as_laid_between_film_shortest_in_plane_bond_and_face_shortest_repeat_degrees": 26.6, "k_mesh": [3, 3, 1], "electron_barrier_with_HSE06_edges_eV": 2.36, "ceramic_HSE06_gap_on_its_mesh_eV": 3.24, "barrier_range_over_the_middle_atoms_eV": 0.17, "barrier_definition": "The bulk's HSE06 conduction edge, lined up on the electrostatic potential at the slab's middle atoms, less the slab's r²SCAN+rVV10 Fermi level. The range is the span of those atoms' line-ups. That span is between single sites of a thin, relaxed slab, and isn't the mean's error. In 173 test designs the innermost atoms alone moved the mean by at most about 0.25 eV.", "structure_relaxed_by_PET_MAD": {"cell_angstrom": [[3.982, 7.965, 0.0], [-7.965, 3.982, 0.0], [0.0, 0.0, 30.334]], "elements": ["Ba", "Ba", "Ba", "Ba", "Ba", "O", "O", "O", "O", "O", "Ti", "Ti", "Ti", "Ti", "Ti", "O", "O", "O", "O", "O", "O", "O", "O", "O", "O", "Ba", "Ba", "Ba", "Ba", "Ba", "O", "O", "O", "O", "O", "Ti", "Ti", "Ti", "Ti", "Ti", "O", "O", "O", "O", "O", "O", "O", "O", "O", "O", "Ba", "Ba", "Ba", "Ba", "Ba", "O", "O", "O", "O", "O", "Ti", "Ti", "Ti", "Ti", "Ti", "O", "O", "O", "O", "O", "O", "O", "O", "O", "O", "Au", "Au", "Au", "Au", "Au", "Au", "Au", "Au", "Au", "Au", "Au", "Au", "Au", "Au", "Au", "Au", "Au", "Au", "Au", "Au", "Au", "Au", "Au", "Au", "Au", "Au", "Au", "Au", "Au", "Au", "Au", "Au", "Au", "Au", "Au", "Au"], "positions_angstrom": [[-4.019, 3.958, 15.541], [-4.017, 7.95, 15.532], [-4.0, 11.934, 15.563], [-0.052, 3.957, 15.551], [-0.02, 7.925, 15.536], [-1.98, 2.001, 15.443], [-1.98, 5.982, 15.458], [-1.987, 9.966, 15.452], [-5.963, 5.981, 15.445], [2.006, 5.985, 15.444], [-2.044, 1.947, 13.612], [-2.046, 5.934, 13.615], [-2.044, 9.917, 13.616], [-6.03, 5.936, 13.613], [1.942, 5.933, 13.612], [-3.961, 1.999, 13.54], [-3.957, 5.982, 13.54], [-3.959, 9.964, 13.537], [0.023, 2.0, 13.539], [0.023, 5.982, 13.542], [-1.981, 4.003, 13.542], [-1.98, 7.982, 13.543], [-5.963, 4.0, 13.542], [2.001, 4.0, 13.538], [2.003, 7.983, 13.538], [-3.991, 3.975, 11.512], [-3.99, 7.957, 11.512], [-0.008, -0.008, 11.514], [-0.009, 3.975, 11.513], [-0.009, 7.957, 11.512], [-1.988, 1.995, 11.442], [-1.987, 5.977, 11.444], [-1.987, 9.959, 11.442], [-5.969, 5.976, 11.442], [1.995, 5.977, 11.442], [-1.991, 1.991, 9.522], [-1.991, 5.974, 9.522], [-1.991, 9.956, 9.522], [-5.974, 5.974, 9.522], [1.991, 5.974, 9.522], [-3.982, 1.991, 9.522], [-3.982, 5.974, 9.522], [-3.982, 9.956, 9.522], [-0.0, 1.991, 9.522], [-0.0, 5.974, 9.522], [-1.991, 3.982, 9.522], [-1.991, 7.965, 9.522], [-5.974, 3.982, 9.522], [1.991, 3.982, 9.522], [1.991, 7.965, 9.522], [-3.973, 3.991, 7.445], [-3.973, 7.974, 7.445], [-7.955, 3.991, 7.445], [0.009, 3.991, 7.445], [0.009, 7.974, 7.445], [-2.004, 1.978, 7.501], [-2.004, 5.961, 7.501], [-2.004, 9.943, 7.501], [-5.986, 5.961, 7.501], [1.979, 5.961, 7.501], [-1.915, 2.065, 5.63], [-1.915, 6.048, 5.63], [-1.915, 10.03, 5.63], [-5.898, 6.048, 5.63], [2.067, 6.048, 5.63], [-0.102, 9.892, 5.5], [-4.084, 5.91, 5.5], [-4.084, 9.892, 5.5], [-0.102, 1.928, 5.5], [-0.102, 5.91, 5.5], [-2.054, 3.88, 5.5], [-2.054, 7.863, 5.5], [-6.037, 3.88, 5.5], [1.928, 3.88, 5.5], [1.928, 7.863, 5.5], [-4.226, 14.048, 18.764], [-1.592, 12.722, 18.74], [-6.852, 15.381, 18.784], [-5.594, 11.408, 18.767], [-2.901, 10.053, 18.711], [-8.212, 12.766, 18.811], [-2.868, 16.712, 18.762], [-0.256, 15.347, 18.826], [-5.558, 18.032, 18.665], [-4.885, 16.066, 20.748], [-2.256, 14.706, 20.772], [0.429, 13.375, 20.758], [-6.213, 13.389, 20.779], [-3.57, 12.042, 20.742], [-0.932, 10.754, 20.759], [-7.577, 10.721, 20.75], [-4.882, 9.42, 20.759], [-2.236, 8.065, 20.754], [-4.235, 14.053, 22.784], [-1.58, 12.726, 22.784], [-6.89, 15.38, 22.784], [-5.562, 11.398, 22.784], [-2.907, 10.071, 22.784], [-8.217, 12.726, 22.784], [-2.907, 16.708, 22.784], [-0.252, 15.38, 22.784], [-5.562, 18.035, 22.784], [-4.899, 16.044, 24.834], [-2.244, 14.717, 24.834], [0.411, 13.389, 24.834], [-6.226, 13.389, 24.834], [-3.571, 12.062, 24.834], [-0.916, 10.734, 24.834], [-7.554, 10.734, 24.834], [-4.899, 9.407, 24.834], [-2.244, 8.079, 24.834]]}, "structure_relaxed_by_DFT": {"cell_angstrom": [[3.982, 7.965, 0.0], [-7.965, 3.982, 0.0], [0.0, 0.0, 30.334]], "elements": ["Ba", "Ba", "Ba", "Ba", "Ba", "O", "O", "O", "O", "O", "Ti", "Ti", "Ti", "Ti", "Ti", "O", "O", "O", "O", "O", "O", "O", "O", "O", "O", "Ba", "Ba", "Ba", "Ba", "Ba", "O", "O", "O", "O", "O", "Ti", "Ti", "Ti", "Ti", "Ti", "O", "O", "O", "O", "O", "O", "O", "O", "O", "O", "Ba", "Ba", "Ba", "Ba", "Ba", "O", "O", "O", "O", "O", "Ti", "Ti", "Ti", "Ti", "Ti", "O", "O", "O", "O", "O", "O", "O", "O", "O", "O", "Au", "Au", "Au", "Au", "Au", "Au", "Au", "Au", "Au", "Au", "Au", "Au", "Au", "Au", "Au", "Au", "Au", "Au", "Au", "Au", "Au", "Au", "Au", "Au", "Au", "Au", "Au", "Au", "Au", "Au", "Au", "Au", "Au", "Au", "Au", "Au"], "positions_angstrom": [[-4.001, 3.968, 15.44], [-3.996, 7.958, 15.436], [-3.989, 11.94, 15.455], [-0.027, 3.961, 15.446], [-0.004, 7.94, 15.439], [-1.979, 2.002, 15.41], [-1.971, 5.982, 15.46], [-2.002, 9.965, 15.433], [-5.966, 5.967, 15.417], [1.997, 5.984, 15.419], [-2.023, 1.955, 13.56], [-2.021, 5.942, 13.559], [-2.023, 9.928, 13.562], [-6.009, 5.943, 13.561], [1.962, 5.941, 13.561], [-3.97, 1.999, 13.514], [-3.957, 5.981, 13.519], [-3.968, 9.963, 13.506], [0.018, 1.998, 13.503], [0.014, 5.982, 13.512], [-1.982, 4.007, 13.514], [-1.983, 7.98, 13.518], [-5.966, 3.994, 13.506], [1.999, 3.996, 13.511], [1.999, 7.982, 13.505], [-3.988, 3.977, 11.486], [-3.987, 7.96, 11.486], [-0.005, -0.006, 11.484], [-0.004, 3.977, 11.485], [-0.005, 7.96, 11.486], [-1.99, 1.997, 11.447], [-1.988, 5.978, 11.462], [-1.989, 9.956, 11.452], [-5.966, 5.976, 11.448], [1.992, 5.975, 11.448], [-1.991, 1.991, 9.522], [-1.991, 5.974, 9.522], [-1.991, 9.956, 9.522], [-5.974, 5.974, 9.522], [1.991, 5.974, 9.522], [-3.982, 1.991, 9.522], [-3.982, 5.974, 9.522], [-3.982, 9.956, 9.522], [0.0, 1.991, 9.522], [0.0, 5.974, 9.522], [-1.991, 3.982, 9.522], [-1.991, 7.965, 9.522], [-5.974, 3.982, 9.522], [1.991, 3.982, 9.522], [1.991, 7.965, 9.522], [-3.973, 3.991, 7.445], [-3.973, 7.974, 7.445], [-7.955, 3.991, 7.445], [0.009, 3.991, 7.445], [0.009, 7.974, 7.445], [-2.004, 1.978, 7.501], [-2.004, 5.961, 7.501], [-2.004, 9.943, 7.501], [-5.986, 5.961, 7.501], [1.979, 5.961, 7.501], [-1.915, 2.065, 5.63], [-1.915, 6.048, 5.63], [-1.915, 10.03, 5.63], [-5.898, 6.048, 5.63], [2.067, 6.048, 5.63], [-0.102, 9.892, 5.5], [-4.084, 5.91, 5.5], [-4.084, 9.892, 5.5], [-0.102, 1.928, 5.5], [-0.102, 5.91, 5.5], [-2.054, 3.88, 5.5], [-2.054, 7.863, 5.5], [-6.037, 3.88, 5.5], [1.928, 3.88, 5.5], [1.928, 7.863, 5.5], [-4.253, 14.041, 18.551], [-1.605, 12.756, 18.525], [-6.874, 15.344, 18.578], [-5.585, 11.382, 18.546], [-2.876, 10.063, 18.474], [-8.216, 12.745, 18.613], [-2.883, 16.717, 18.561], [-0.278, 15.366, 18.63], [-5.605, 18.019, 18.396], [-4.901, 16.072, 20.462], [-2.273, 14.709, 20.51], [0.426, 13.37, 20.477], [-6.216, 13.371, 20.516], [-3.572, 12.037, 20.461], [-0.94, 10.756, 20.488], [-7.596, 10.713, 20.469], [-4.878, 9.424, 20.492], [-2.243, 8.058, 20.475], [-4.241, 14.047, 22.444], [-1.586, 12.72, 22.444], [-6.896, 15.375, 22.444], [-5.568, 11.392, 22.444], [-2.914, 10.065, 22.444], [-8.223, 12.72, 22.444], [-2.914, 16.702, 22.444], [-0.259, 15.375, 22.444], [-5.568, 18.03, 22.444], [-4.905, 16.038, 24.494], [-2.25, 14.711, 24.494], [0.405, 13.384, 24.494], [-6.232, 13.384, 24.494], [-3.577, 12.056, 24.494], [-0.922, 10.728, 24.494], [-7.56, 10.728, 24.494], [-4.905, 9.401, 24.494], [-2.25, 8.074, 24.494]]}, "run_times": ["search of a film's placings with PET-MAD (111 atoms): 65 s on 16 vCPUs (Intel Xeon).", "r²SCAN+rVV10 relaxation of a slab, 5 runs (36 to 111 atoms): 50 to 510 s each on 16 vCPUs (AMD EPYC).", "r²SCAN+rVV10 relaxation of a joined cell (111 atoms): 206 s on 16 vCPUs (AMD EPYC).", "r²SCAN+rVV10 relaxation of a bare slab, 2 runs (75 atoms): 84 to 167 s each on 16 vCPUs (AMD EPYC).", "r²SCAN+rVV10 relaxation of a bare film in the DFT code, 2 runs (36 atoms): 44 to 65 s each on 16 vCPUs (AMD EPYC).", "r²SCAN+rVV10 single point of a crystal (5 atoms): 4 s on 16 vCPUs (Intel Xeon).", "HSE06 single point of a crystal (5 atoms): 20 s on 16 vCPUs (Intel Xeon).", "r²SCAN+rVV10 single point of a joined cell (111 atoms): 127 s on 16 vCPUs (AMD EPYC)."]}